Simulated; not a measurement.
{"formula": "Er2NiAs2", "space_group": "P6_3/mmc", "property": "Seebeck coefficient against doping and temperature", "of": {"carriers": "holes"}, "method": {"name": "Boltzmann equation at a constant relaxation time, on r²SCAN's bands with spin–orbit coupling", "program": "VASP 6.6.1 and BoltzTraP2 26.3.1", "known_error": "In our tests on six undoped semimetals at 300 K, it had the wrong sign in four, and missed the measured coefficients by 9 to 177 μV/K. In later tests with our DFT code on ScAs and WSi₂, whose bands overlap by over 1 eV, it had the right signs, and missed their small coefficients by up to 7 μV/K. Our only test on a doped crystal whose bands overlap by over 0.1 eV in r²SCAN was Cu₃SbSe₄, which is really a semiconductor, and there it missed measured coefficients by up to 340 μV/K."}, "notes": ["The bands are VASP's, with its own PAW files, since our DFT code can't give spin–orbit coupling with the PAW files that we made to hold 4f in the core. So their gap without the coupling can differ from the ground state's.", "Each mass is that of one parabolic band with as many holes and the same conductivity or Seebeck coefficient. Those are of the holes alone, and count the undoped crystal's own among them.", "The values without an axis are for grains of all orientations side by side.", "While one sign of carrier conducts, the coefficient depends on how the relaxation time changes with energy, and not on its length. The second set of values has scattering in proportion to the density of states, which in doped crystals missed measurements by more, nearly always falling short, and sometimes had the wrong sign. Among undoped semimetals it had the measured sign in CoSi, NbP, NbAs, TaAs and ScAs, but on r²SCAN's bands not in Fe₂VAl.", "Doping only moves the Fermi level in the static crystal's bands, which is crude at 10²¹ per cm³. Phonon drag and polarons are left out, and whether the crystal can be so doped or so heated isn't calculated.", "The remaining notes are on the crystal's structure and ground state.", "Er is calculated as trivalent, with its 4f electrons held in the core, so their moment and levels are left out. Its PAW file is pslibrary's, regenerated with an added f projector that was set by agreement with VASP."], "caution": "Some of these results are doubtful; see the notes after them.", "structure": {"cell": {"a": 4.049, "c": 14.034}, "sites": [["Er", "4f", "1/3", "2/3", 0.6175], ["Ni", "2b", 0, 0, 0.25], ["As", "2a", 0, 0, 0], ["As", "2c", "1/3", "2/3", 0.25]], "relaxed_in": "r²SCAN", "starting_structure": "a calculated one from the Materials Project"}, "values": {"net_doping_per_cm3": [1e+18, 1e+19, 1e+20, 1e+21], "seebeck_coefficient_microvolt_per_K": {"300 K": [-10, -10, -8, 0], "600 K": [-19, -18, -17, -3], "900 K": [-25, -25, -23, -9]}, "seebeck_coefficient_with_scattering_by_density_of_states_microvolt_per_K": {"300 K": [13, 13, 12, 8], "600 K": [14, 14, 15, 14], "900 K": [13, 13, 13, 15]}, "seebeck_coefficient_by_axis_microvolt_per_K": {"a": {"300 K": [-9, -9, -7, 6], "600 K": [-15, -15, -13, 6], "900 K": [-19, -19, -17, 2]}, "c": {"300 K": [-13, -13, -14, -26], "600 K": [-31, -31, -32, -49], "900 K": [-51, -51, -52, -69]}}, "conductivity_over_relaxation_time_1e18_per_ohm_m_s": {"300 K": [88, 88, 87, 84], "600 K": [92, 92, 91, 86], "900 K": [96, 96, 95, 90]}, "conductivity_over_relaxation_time_by_axis_1e18_per_ohm_m_s": {"a": {"300 K": [100, 100, 100, 100], "600 K": [110, 110, 110, 110], "900 K": [120, 120, 120, 110]}, "c": {"300 K": [58, 58, 57, 44], "600 K": [56, 56, 55, 43], "900 K": [54, 54, 53, 41]}}, "undoped_seebeck_coefficient_microvolt_per_K": {"300 K": -10, "600 K": -19, "900 K": -25}, "undoped_seebeck_coefficient_with_scattering_by_density_of_states_microvolt_per_K": {"300 K": 13, "600 K": 14, "900 K": 13}, "undoped_seebeck_coefficient_by_axis_microvolt_per_K": {"a": {"300 K": -9, "600 K": -16, "900 K": -19}, "c": {"300 K": -13, "600 K": -31, "900 K": -51}}, "undoped_conductivity_over_relaxation_time_1e18_per_ohm_m_s": {"300 K": 88, "600 K": 92, "900 K": 96}, "undoped_conductivity_over_relaxation_time_by_axis_1e18_per_ohm_m_s": {"a": {"300 K": 100, "600 K": 110, "900 K": 120}, "c": {"300 K": 58, "600 K": 56, "900 K": 54}}, "undoped_carriers_of_each_sign_per_cm3": {"300 K": 8.9e+20, "600 K": 9.7e+20, "900 K": 1.1e+21}, "fermi_level_below_the_valence_band_top_eV": {"300 K": [0.72, 0.72, 0.73, 0.83], "600 K": [0.73, 0.73, 0.74, 0.83], "900 K": [0.74, 0.74, 0.75, 0.84]}, "conductivity_mass_in_electron_masses": {"300 K": [0.55, 0.55, 0.56, 0.68], "600 K": [0.58, 0.58, 0.59, 0.69], "900 K": [0.62, 0.62, 0.63, 0.72]}, "seebeck_mass_in_electron_masses": {"300 K": [0.47, 0.48, 0.49, 0.72], "600 K": [0.54, 0.54, 0.55, 0.67], "900 K": [0.56, 0.56, 0.57, 0.64]}, "highest_power_factor_over_relaxation_time_1e10_W_per_m_K2_s": {"300 K": 0.0014}, "doping_at_that_power_factor_per_cm3": {"300 K": 1e+21}, "seebeck_coefficient_at_that_power_factor_microvolt_per_K": {"300 K": 0}, "overlap_of_these_bands_eV": 1.1}, "ground_state": {"method": "r²SCAN", "program": "our DFT code", "energy_above_hull_meV_per_atom": 27, "magnetic_order_without_4f_moments": "none"}, "notes_on_the_results": {"notes": ["The undoped crystal's own electrons and holes change the coefficient by 10 μV/K or more up to 10²¹ per cm³ at 300 K, up to 10²¹ at 600 K and up to 10²¹ at 900 K, and the second set's often at heavier doping and lower temperature too. Those values, of which some even have their sign reversed, hang on the overlap, and on giving electrons and holes the same relaxation time. r²SCAN can close a real gap. In our DFT code and without spin–orbit coupling, HSE06 gives these bands no gap.", "The bands have an overlap of 1.10 eV, against an overlap of 1.03 eV without spin–orbit coupling. A narrow gap or an overlap can change much with the method, and these results with it. The 4f electrons of Er are held in the core. That leaves out their moments, which would scatter the carriers, and their levels, which may lie in the gap and trap them.", "Within 0.3 eV of their top, the valence bands have maxima at Γ (one valley) and at Γ (one valley, 0.08 eV lower).", "BoltzTraP2 interpolated the bands from 646 k-points that symmetry leaves distinct, and misses further points in and around the overlap by about 4 meV.", "If the real crystal has a gap, even HSE06 may leave it too narrow or closed, since the structure was relaxed without one, which can move the bonds that set it.", "The undoped values hang on the overlap, and the coefficient above all on the assumption that electrons and holes have the same relaxation time. At 300, 600 and 900 K the two sets disagree even in its sign, so the bands alone don't settle it.", "The highest power factor is sought among the dopings of 10¹⁷ to 10²¹ per cm³ that give the coefficient the carriers' own sign, and leave the Fermi level within 0.5 eV of the overlap. At 300 K it is still rising at one of those limits. At 600 and 900 K there is no such doping. At 300 K its coefficient is under 100 μV/K in size, so the carriers' own conduction of heat would leave a poor thermoelectric."]}, "run_times": {"this_property": ["VASP, r²SCAN single point, 2 runs (10 atoms): 2.4 min (50 k-points, light settings) and 5.9 min (300 k-points) on 4 vCPUs (Intel Xeon).", "VASP, r²SCAN single point with band energies (10 atoms, 300 k-points, bands at 78 k-points): 8.7 min on 16 vCPUs (AMD EPYC).", "VASP, r²SCAN+SOC single point with band energies, 4 runs (10 atoms, 300 k-points): from 32 min (bands at 24 k-points) to 2.0 h (bands at 249 k-points) on 16 vCPUs (AMD EPYC), summing to 5.8 h.", "BoltzTraP2, band interpolation and Boltzmann transport (10 atoms, 28 bands, 646 irreducible k-points): 47 s on 4 vCPUs (Intel Xeon).", "BoltzTraP2, band interpolation and search for valleys (10 atoms, 28 bands, 646 irreducible k-points): 28 s on 4 vCPUs (Intel Xeon).", "Together these used 95 vCPU-hours."]}}